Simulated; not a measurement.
{"subject": "A step of wet etching: the Si–Si bond of Si(OH)F–Si on an edge of a ten-atom cage cut from silicon and capped with H, as on a (100) face, attacked in water by HF, with 3 further water molecules", "context": "The cluster is a free molecule that stands for one site of silicon, with no lattice to hold it. The etchant is met in dilute HF. Clusters and etchants are crossed systematically, so this needn't be a workable etch, and one step's rate isn't a film's etch rate.", "cluster_smiles": "O[Si:1]1(F)[SiH]2[SiH2][SiH]3[SiH2][SiH]([SiH2]2)[SiH2][SiH:2]1[SiH2]3", "etchant_smiles": "[FH:3]", "numbered_atoms": "1 is the centre, 2 leaves it, and 3 or an atom like it attacks. Protons on N, O, S and halogens are free to move, so the names are of the starting forms.", "total_charge": 0, "method": {"search": "A learned potential (OrbMol-v2), with a correction for the solvent that we fitted to DFT, searched at random for the complexes, intermediates and saddles, with protons passing directly or by way of the other molecules. It kept only paths on which the named etchant breaks the named bond, though a water may bind the centre too, and which leave the cluster's other bonds whole. So an attack by another of the molecules, on another bond or on a capping group may be faster. Most of that search ran on a quicker network that we taught to copy the potential, which then refined the lowest. All structures are closed shells, so no path by way of radicals, or of the solid's own electrons and holes, was searched.", "structures_and_vibrations": "B3LYP-D4 in PySCF, in a C-PCM continuum of water with SMD's radii (but at least 2 Å for metals), then converged the lowest candidates, followed each saddle downhill to both its ends by relaxations in short steps, and gave the vibrations, by differences of its forces. Its basis is def2-SVP on H to F, and def2-TZVP on heavier atoms without the main groups' f functions, with diffuse functions on N, chalcogens and halogens. Every structure, vibration and energy here is from DFT or beyond. ", "energies": "Final energies are single points by PySCF, in the def2-TZVPD basis with density fitting, in SMD's continuum of water at 25 °C, with SMD18's radii for Br and I and at least 2 Å for each metal. Elements past Kr have def2's scalar-relativistic core potentials, and there is no other relativity, no spin–orbit coupling and no counterpoise correction. The second continuum is C-PCM, with 1.2 times the van der Waals radii (1.32 Å for H, and at least 2.4 Å for metals) and no surface tensions. The values in a vacuum are on the same structures. There most ions with two or more negative charges don't bind their last electrons, which only the basis holds in. CCSD(T) is a composite estimate of its basis limit in a vacuum, with ωB97M-V's solvation energy added: Hartree–Fock in quadruple zeta, MP2's correlation extrapolated from triple and quadruple zeta (both by PySCF), and Psi4's DLPNO-CCSD(T) less its local MP2 in triple zeta, with its normal cut-offs, but for a tight one on pairs and looser ones on triples. The bases are jun-cc-pV(n+d)Z for H, B to F and Al to Cl, cc-pwCVnZ for the d block, and aug-cc-pwCVnZ less its highest diffuse shell for the heavier p block, with core potentials from Cu on. The d block's outer cores and the heavier p block's d shells are correlated, and other cores are frozen. On 14 small reactions of ours, the local approximation was 0.014 eV (0.6% of their mean size) from canonical CCSD(T) on average, and at most 0.04 eV (3%), and bound every complex a little too weakly.", "charges_and_bond_orders": "Charges, Wiberg's bond orders (both in intrinsic atomic orbitals) and frontier levels are ωB97M-V's in SMD. Atoms are numbered by their lines in that point's own structure, and angles are in degrees.", "free_energies": "A free energy adds to each method's energy the zero-point and thermal terms of a rigid rotor and harmonic oscillator, with Grimme's free-rotor entropy for soft modes, at 1 mol/L. Each state is the lowest arrangement that was found for it, with no symmetry number or entropy of conformers, so values are for one bond. Changes of conformer and of hydrogen bonds, the moves of protons away from an intermediate's centre or within the reactants' and products' complexes, and a metal's uptake of water are all taken to be fast.", "barriers_and_rates": "The barrier is the largest rise in free energy along the path, from the separate reactants, their complex, or any intermediate that is reached before that rise's top. B3LYP-D4, with estimated thermal terms, judges which minima off the path are so reached. But where such a minimum seemed deep enough to raise the barrier, and its way in lay within about 30 kJ/mol of that top, ωB97M-V at 25 °C settles it for all methods. Every method's barrier is along the path that is lowest by ωB97M-V, which needn't be its own lowest. Rates are Eyring's, with no tunnelling or recrossing. The continuum is that of pure water at 25 °C at every temperature, which is a rough stand-in for a hot or concentrated bath, and its own entropy is counted in the energy. Bringing molecules together costs a gas's entropy here, so a barrier from the separate reactants probably grows too fast with temperature, by roughly 15 kJ/mol in 100 K, and these rates give no reliable activation energy."}, "known_errors": "These calculations missed their check against measurements, in every method. On 31 measured rates of molecules in water, ωB97M-V's barriers are 13 kJ/mol (17%) off on average, which is over a hundredfold in rate. It orders 49 of 53 clearly different pairs of molecules' rates rightly, but its differences are about as far off as the measured ones are large. Against 19 etch rates of Si, Ge and their compounds, each taken as one site's barrier, it's 27 kJ/mol (30%) off, and orders only 16 of 21 clear pairs rightly, so it doesn't predict selectivities. Its 22 activation energies are 30 kJ/mol (51%) too low on average. No molecule tested an oxidation, fluoride's attack on Si, or any bond of Si or Ge but Si–O, and nothing tested HfO₂, ZrO₂, a low-k film or any III–V compound but AlN. For Si–Si and Si–H bonds, ωB97M-V's barriers are 4 kJ/mol (5%) off on average against five etch rates of silicon, in baths with no oxidant. In our own tests, three new searches in place of the one, with an earlier and less thorough way of following them up, moved 102 barriers by 4 kJ/mol (6%) on average, 13 of them by over 10, and by at most 26. Converging and vibrating the structures again in a triple-zeta basis on every atom moved 21 smaller cases' barriers by 1.2 kJ/mol (1.4%) on average, and by at most 4. The forces leave out the grid's response. Adding it, on a finer grid, moved 34 structures' free energies by 0.3 kJ/mol on average (0.4% of a typical barrier), and by at most 3.", "separate_reactants": {"about": "The zero of every level is the cluster alone at 1 mol/L, and the etchant together with its waters at 1 mol/L, each in the continuum.", "cluster": {"centre": "Si2", "centre's_charge": 1.17, "centre's_neighbours": [{"atoms": "Si2–Si11", "group": "SiH(Si)(Si), which leaves", "length_ang": 2.345, "bond_order": 0.93, "charge": -0.03}, {"atoms": "Si2–O1", "group": "OH", "length_ang": 1.651, "bond_order": 0.8, "charge": -0.89, "hydrogen_bonds_accepted": 0, "angle_from_the_leaving_atom": 107}, {"atoms": "Si2–F3", "group": "F", "length_ang": 1.641, "bond_order": 0.6, "charge": -0.59, "hydrogen_bonds_accepted": 0, "angle_from_the_leaving_atom": 108}, {"atoms": "Si2–Si4", "group": "SiH(Si)(Si)", "length_ang": 2.351, "bond_order": 0.92, "charge": -0.05, "angle_from_the_leaving_atom": 113}], "highest_filled_eV": -9.118, "lowest_empty_eV": 0.292}, "etchant_with_its_waters": {"molecules": "HF + 3 H₂O", "highest_filled_eV": -11.694}}, "mechanism": "associative: the centre takes a new group, and the bond breaks afterwards", "lowest_path_found": [{"point": "the reactants' complex", "molecules": "Si₁₀H₁₅OF + HF + 3 H₂O", "free_energy_at_25_C_kJ_per_mol": {"ωB97M-V": 16.6, "PBE0-D3(BJ)": 11.0, "r²SCAN-D4": 12.0, "LC-ωPBE-D3(BJ)": 14.9, "ωB97M-V in C-PCM": 19.3}, "energy_without_thermal_terms_by_ωB97M-V_kJ_per_mol": -37.3, "centre": "Si2", "centre's_charge": 1.16, "centre's_neighbours": [{"atoms": "Si2–Si11", "group": "SiH(Si)(Si), which leaves", "length_ang": 2.349, "bond_order": 0.93, "charge": -0.03}, {"atoms": "Si2–O1", "group": "OH", "length_ang": 1.642, "bond_order": 0.81, "charge": -0.89, "hydrogen_bonds_accepted": 1, "angle_from_the_leaving_atom": 110}, {"atoms": "Si2–F3", "group": "F", "length_ang": 1.643, "bond_order": 0.59, "charge": -0.59, "hydrogen_bonds_accepted": 0, "angle_from_the_leaving_atom": 107}, {"atoms": "Si2–Si4", "group": "SiH(Si)(Si)", "length_ang": 2.352, "bond_order": 0.92, "charge": -0.05, "angle_from_the_leaving_atom": 113}]}, {"point": "saddle 1", "what": "Between the two ends of its descents, Si2–F13 forms, H32 moves from F13 to O14 and H33 moves from O14 to O16.", "unstable_mode_per_cm": "151i", "that_mode_mostly_changes": ["Si2–F13", "F13–H32"], "free_energy_at_25_C_kJ_per_mol": {"ωB97M-V": 37.3, "PBE0-D3(BJ)": 42.9, "r²SCAN-D4": 35.8, "LC-ωPBE-D3(BJ)": 40.1, "ωB97M-V in C-PCM": 48.1}, "energy_without_thermal_terms_by_ωB97M-V_kJ_per_mol": -23.1, "centre": "Si2", "centre's_charge": 1.17, "centre's_neighbours": [{"atoms": "Si2–Si11", "group": "SiH(Si)(Si), which leaves", "length_ang": 2.35, "bond_order": 0.91, "charge": -0.02}, {"atoms": "Si2–O1", "group": "OH", "length_ang": 1.676, "bond_order": 0.73, "charge": -0.86, "hydrogen_bonds_accepted": 1, "angle_from_the_leaving_atom": 121}, {"atoms": "Si2–F3", "group": "F", "length_ang": 1.678, "bond_order": 0.53, "charge": -0.62, "hydrogen_bonds_accepted": 0, "angle_from_the_leaving_atom": 98}, {"atoms": "Si2–Si4", "group": "SiH(Si)(Si)", "length_ang": 2.347, "bond_order": 0.92, "charge": -0.0, "angle_from_the_leaving_atom": 114}, {"atoms": "Si2–F13", "group": "F", "length_ang": 2.269, "bond_order": 0.18, "charge": -0.62, "hydrogen_bonds_accepted": 1, "angle_from_the_leaving_atom": 85}], "other_changing_bonds": [{"atoms": "F13–H32", "length_ang": 1.258, "bond_order": 0.31}, {"atoms": "O14–H32", "length_ang": 1.11, "bond_order": 0.52}, {"atoms": "O14–H33", "length_ang": 1.039, "bond_order": 0.63}, {"atoms": "O16–H33", "length_ang": 1.501, "bond_order": 0.21}]}, {"point": "intermediate 1", "what": "an adduct", "molecules": "Si₁₀H₁₅OF₂⁻ + H₃O⁺ + 2 H₂O", "free_energy_at_25_C_kJ_per_mol": {"ωB97M-V": 21.2, "PBE0-D3(BJ)": 28.6, "r²SCAN-D4": 21.9, "LC-ωPBE-D3(BJ)": 26.6, "ωB97M-V in C-PCM": 33.9}, "energy_without_thermal_terms_by_ωB97M-V_kJ_per_mol": -40.9, "centre": "Si2", "centre's_charge": 1.23, "centre's_neighbours": [{"atoms": "Si2–Si11", "group": "SiH(Si)(Si), which leaves", "length_ang": 2.359, "bond_order": 0.89, "charge": -0.02}, {"atoms": "Si2–O1", "group": "OH", "length_ang": 1.716, "bond_order": 0.67, "charge": -0.83, "hydrogen_bonds_accepted": 1, "angle_from_the_leaving_atom": 124}, {"atoms": "Si2–F3", "group": "F", "length_ang": 1.757, "bond_order": 0.45, "charge": -0.66, "hydrogen_bonds_accepted": 0, "angle_from_the_leaving_atom": 92}, {"atoms": "Si2–Si4", "group": "SiH(Si)(Si)", "length_ang": 2.359, "bond_order": 0.89, "charge": -0.03, "angle_from_the_leaving_atom": 114}, {"atoms": "Si2–F13", "group": "F", "length_ang": 1.79, "bond_order": 0.41, "charge": -0.63, "hydrogen_bonds_accepted": 1, "angle_from_the_leaving_atom": 90}], "imaginary_modes_counted_as_real_per_cm": ["36i"]}, {"point": "saddle 2", "what": "Between the two ends of its descents, Si2–Si11 breaks.", "unstable_mode_per_cm": "76i", "that_mode_mostly_changes": ["Si2–Si11"], "free_energy_at_25_C_kJ_per_mol": {"ωB97M-V": 50.4, "PBE0-D3(BJ)": 57.2, "r²SCAN-D4": 53.0, "LC-ωPBE-D3(BJ)": 72.6, "ωB97M-V in C-PCM": 66.1}, "energy_without_thermal_terms_by_ωB97M-V_kJ_per_mol": -7.3, "centre": "Si2", "centre's_charge": 1.6, "centre's_neighbours": [{"atoms": "Si2–Si11", "group": "SiH(Si)(Si), which leaves", "length_ang": 3.397, "bond_order": 0.14, "charge": -0.42}, {"atoms": "Si2–O1", "group": "OH", "length_ang": 1.658, "bond_order": 0.71, "charge": -0.86, "hydrogen_bonds_accepted": 1, "angle_from_the_leaving_atom": 73}, {"atoms": "Si2–F3", "group": "F", "length_ang": 1.617, "bond_order": 0.63, "charge": -0.58, "hydrogen_bonds_accepted": 0, "angle_from_the_leaving_atom": 79}, {"atoms": "Si2–Si4", "group": "SiH(Si)(Si)", "length_ang": 2.326, "bond_order": 0.92, "charge": -0.06, "angle_from_the_leaving_atom": 83}, {"atoms": "Si2–F13", "group": "F", "length_ang": 1.631, "bond_order": 0.6, "charge": -0.59, "hydrogen_bonds_accepted": 0, "angle_from_the_leaving_atom": 171}]}, {"point": "intermediate 2", "what": "an intermediate with the bond broken and a new group on the centre", "molecules": "Si₁₀H₁₅OF₂⁻ + H₃O⁺ + 2 H₂O", "free_energy_at_25_C_kJ_per_mol": {"ωB97M-V": 42.7, "PBE0-D3(BJ)": 44.5, "r²SCAN-D4": 37.3, "LC-ωPBE-D3(BJ)": 64.7, "ωB97M-V in C-PCM": 55.8}, "energy_without_thermal_terms_by_ωB97M-V_kJ_per_mol": -11.2, "centre": "Si2", "centre's_charge": 1.65, "centre's_neighbours": [{"atoms": "Si2–Si11", "group": "SiH(Si)(Si), which leaves", "length_ang": 4.216, "bond_order": 0, "charge": -0.37}, {"atoms": "Si2–O1", "group": "OH", "length_ang": 1.626, "bond_order": 0.78, "charge": -0.89, "hydrogen_bonds_accepted": 1, "angle_from_the_leaving_atom": 40}, {"atoms": "Si2–F3", "group": "F", "length_ang": 1.619, "bond_order": 0.63, "charge": -0.58, "hydrogen_bonds_accepted": 0, "angle_from_the_leaving_atom": 123}, {"atoms": "Si2–Si4", "group": "SiH(Si)(Si)", "length_ang": 2.325, "bond_order": 0.92, "charge": -0.08, "angle_from_the_leaving_atom": 78}, {"atoms": "Si2–F13", "group": "F", "length_ang": 1.619, "bond_order": 0.63, "charge": -0.58, "hydrogen_bonds_accepted": 0, "angle_from_the_leaving_atom": 128}]}, {"point": "saddle 3", "what": "Between the two ends of its descents, H17 moves from O1 to Si11 and H38 moves from O14 to O1.", "unstable_mode_per_cm": "668i", "that_mode_mostly_changes": ["O1–H17", "Si11–H17"], "free_energy_at_25_C_kJ_per_mol": {"ωB97M-V": 40.4, "PBE0-D3(BJ)": 38.6, "r²SCAN-D4": 26.7, "LC-ωPBE-D3(BJ)": 57.7, "ωB97M-V in C-PCM": 52.5}, "energy_without_thermal_terms_by_ωB97M-V_kJ_per_mol": -0.6, "note": "By ωB97M-V, with the thermal terms, it lies under a neighbouring minimum, and so is no barrier from that side.", "centre": "Si2", "centre's_charge": 1.65, "centre's_neighbours": [{"atoms": "Si2–Si11", "group": "SiH(Si)(Si), which leaves", "length_ang": 4.173, "bond_order": 0, "charge": -0.26}, {"atoms": "Si2–O1", "group": "OH", "length_ang": 1.609, "bond_order": 0.84, "charge": -0.94, "hydrogen_bonds_accepted": 1, "angle_from_the_leaving_atom": 38}, {"atoms": "Si2–F3", "group": "F", "length_ang": 1.624, "bond_order": 0.62, "charge": -0.59, "hydrogen_bonds_accepted": 0, "angle_from_the_leaving_atom": 120}, {"atoms": "Si2–Si4", "group": "SiH(Si)(Si)", "length_ang": 2.328, "bond_order": 0.91, "charge": -0.09, "angle_from_the_leaving_atom": 80}, {"atoms": "Si2–F13", "group": "F", "length_ang": 1.624, "bond_order": 0.62, "charge": -0.59, "hydrogen_bonds_accepted": 0, "angle_from_the_leaving_atom": 131}], "other_changing_bonds": [{"atoms": "O1–H17", "length_ang": 1.183, "bond_order": 0.44}, {"atoms": "O1–H38", "length_ang": 1.546, "bond_order": 0.17}, {"atoms": "Si11–H17", "length_ang": 1.894, "bond_order": 0.46}, {"atoms": "O14–H38", "length_ang": 1.024, "bond_order": 0.66}]}, {"point": "the products' complex", "molecules": "Si₁₀H₁₆OF₂ + 3 H₂O", "free_energy_at_25_C_kJ_per_mol": {"ωB97M-V": -85.9, "PBE0-D3(BJ)": -62.7, "r²SCAN-D4": -78.9, "LC-ωPBE-D3(BJ)": -68.0, "ωB97M-V in C-PCM": -83.3}, "energy_without_thermal_terms_by_ωB97M-V_kJ_per_mol": -136.1, "centre": "Si2", "centre's_charge": 1.65, "centre's_neighbours": [{"atoms": "Si2–Si11", "group": "SiH₂(Si)(Si), which leaves", "length_ang": 4.317, "bond_order": 0, "charge": 0.21}, {"atoms": "Si2–O1", "group": "OH", "length_ang": 1.61, "bond_order": 0.82, "charge": -0.91, "hydrogen_bonds_accepted": 1}, {"atoms": "Si2–F3", "group": "F", "length_ang": 1.618, "bond_order": 0.63, "charge": -0.58, "hydrogen_bonds_accepted": 0}, {"atoms": "Si2–Si4", "group": "SiH(Si)(Si)", "length_ang": 2.329, "bond_order": 0.92, "charge": -0.06}, {"atoms": "Si2–F13", "group": "F", "length_ang": 1.622, "bond_order": 0.62, "charge": -0.58, "hydrogen_bonds_accepted": 0}]}], "barrier": {"at_25_C_kJ_per_mol": {"ωB97M-V": 50.4, "PBE0-D3(BJ)": 57.2, "r²SCAN-D4": 53.0, "LC-ωPBE-D3(BJ)": 72.6, "ωB97M-V in C-PCM": 66.1}, "range_over_the_methods_kJ_per_mol": 22.2, "that_range_as_percent_of_ωB97M-V's_barrier": 44, "by_ωB97M-V_it_runs": "from the separate reactants to saddle 2", "its_parts_by_ωB97M-V_kJ_per_mol": {"energy_in_a_vacuum": 45.8, "the_continuum": -53.1, "zero_point_energy": 6.6, "thermal_enthalpy": 1.2, "minus_T_times_entropy": 49.9}, "the_same_rise_by_the_structures'_B3LYP-D4_kJ_per_mol": 79.3}, "rates": [{"celsius": 25, "barrier_by_ωB97M-V_kJ_per_mol": 50.4, "log10_of_the_rate_per_second_with_1_mol_per_L_of_etchant": {"ωB97M-V": 4.0, "PBE0-D3(BJ)": 2.8, "r²SCAN-D4": 3.5, "LC-ωPBE-D3(BJ)": 0.1, "ωB97M-V in C-PCM": 1.2}, "log10_of_the_dilute_rate_constant_from_the_separate_reactants_by_ωB97M-V_L_per_mol_s": 4.0}, {"celsius": 80, "barrier_by_ωB97M-V_kJ_per_mol": 60.6, "log10_of_the_rate_per_second_with_1_mol_per_L_of_etchant": {"ωB97M-V": 3.9, "PBE0-D3(BJ)": 2.9, "r²SCAN-D4": 3.5, "LC-ωPBE-D3(BJ)": 0.6, "ωB97M-V in C-PCM": 1.6}}], "net_reaction": {"about": "That bond's reaction with the neutral reagent, between separate molecules in the continuum with no explicit water, each at 1 mol/L but for water, which is pure. Against eight measured equilibria, ωB97M-V's net reactions are 28 kJ/mol (109%) too favourable for the four in which HF replaces a borate's OH, and 6 (47%) off on average for the rest. Against the NBS tables (Wagman et al., J. Phys. Chem. Ref. Data 11, Suppl. 2, 1982), ωB97M-V in SMD hydrates a lone HF 14 kJ/mol (43%) too weakly, and a water 4 kJ/mol (16%) too strongly, which by itself makes the side with HF too high.", "smiles": "F + O[Si]1(F)[SiH]2[SiH2][SiH]3[SiH2][SiH]([SiH2]2)[SiH2][SiH]1[SiH2]3 >> O[Si](F)(F)[SiH]1[SiH2][SiH]2[SiH2][SiH2][SiH2][SiH]([SiH2]2)[SiH2]1", "free_energy_at_25_C_kJ_per_mol": {"ωB97M-V": -111.5, "PBE0-D3(BJ)": -87.8, "r²SCAN-D4": -106.1, "LC-ωPBE-D3(BJ)": -94.8, "CCSD(T)": -103.3, "ωB97M-V in C-PCM": -110.9}, "energy_without_thermal_terms_by_ωB97M-V_kJ_per_mol": -142.2}, "other_saddles_or_held_points": {"about": "These are the structures' own B3LYP-D4 energies, with no thermal terms, above the reactants' complex. None is on the paths above.", "list": [{"between": ["the reactants' complex", "an adduct"], "is_a_saddle": true, "energy_kJ_per_mol": 49.0, "changing_bonds_ang": ["Si–F 2.22", "F–H 1.27", "O–H 1.10"]}, {"between": ["the products' complex", "intermediate 1"], "is_a_saddle": true, "energy_kJ_per_mol": 81.1, "changing_bonds_ang": ["Si–Si 3.47", "Si–H 2.67"]}]}, "starts_in_the_search": 9390, "series": ["A bond on an edge of a ten-atom cage cut from silicon and capped with H, as on a (100) face, in which what changes is the centre's groups", "Si(OH)F–Si on an edge of a ten-atom cage cut from silicon and capped with H, as on a (100) face with each etchant"], "structures_ang": {"the separate cluster": ["O 1.305 3.374 -0.833", "Si 0.378 2.084 -1.282", "F -0.307 2.451 -2.728", "Si 1.627 0.115 -1.586", "Si 2.592 -0.420 0.487", "Si 0.909 -0.690 2.102", "Si -0.546 -2.404 1.425", "Si -1.532 -1.852 -0.633", "Si 0.149 -1.584 -2.251", "Si -2.754 0.138 -0.391", "Si -1.330 1.868 0.309", "Si -0.308 1.303 2.346", "H 2.168 3.522 -1.252", "H 2.679 0.344 -2.618", "H 3.526 0.664 0.897", "H 3.372 -1.682 0.364", "H 1.534 -1.048 3.409", "H 0.208 -3.681 1.294", "H -1.606 -2.597 2.453", "H -2.453 -2.946 -1.059", "H -0.456 -1.234 -3.565", "H 0.896 -2.862 -2.410", "H -3.392 0.508 -1.685", "H -3.831 -0.058 0.618", "H -2.070 3.157 0.424", "H -1.351 1.124 3.393", "H 0.595 2.406 2.774"], "the reactants' complex": ["O 1.305 -1.874 1.181", "Si 1.685 -0.864 -0.057", "F 3.184 -1.286 -0.581", "Si 0.205 -1.092 -1.870", "Si 0.927 0.319 -3.601", "Si 1.025 2.536 -2.835", "Si -1.121 3.186 -2.138", "Si -1.834 1.806 -0.377", "Si -1.912 -0.425 -1.104", "Si -0.328 2.030 1.408", "Si 1.816 1.343 0.738", "Si 2.527 2.705 -1.038", "F -2.376 -3.611 2.057", "O -0.070 -4.041 0.680", "O -2.123 -1.475 3.119", "O 0.463 -1.199 3.693", "H 0.811 -2.734 0.995", "H 0.176 -2.511 -2.327", "H 2.269 -0.120 -4.075", "H -0.017 0.231 -4.749", "H 1.483 3.423 -3.944", "H -1.098 4.604 -1.683", "H -2.070 3.085 -3.281", "H -3.194 2.225 0.072", "H -2.340 -1.306 0.016", "H -2.909 -0.555 -2.203", "H -0.792 1.230 2.571", "H -0.269 3.459 1.825", "H 2.776 1.416 1.877", "H 3.889 2.294 -1.477", "H 2.598 4.121 -0.581", "H -2.274 -2.683 2.505", "H -0.916 -3.960 1.174", "H 0.346 -4.851 1.013", "H -2.327 -0.763 2.492", "H -1.159 -1.351 3.366", "H 0.860 -1.443 2.823", "H 0.779 -1.871 4.316"], "saddle 1": ["O 1.008 0.708 -2.810", "Si 1.052 0.082 -1.255", "F 2.683 0.408 -1.038", "Si 1.053 -2.240 -0.917", "Si -1.044 -3.020 -0.223", "Si -1.773 -1.796 1.643", "Si -0.233 -2.171 3.376", "Si 1.892 -1.403 2.734", "Si 2.575 -2.610 0.835", "Si 1.737 0.905 2.315", "Si 0.214 1.303 0.569", "Si -1.879 0.518 1.271", "F -1.131 -0.279 -1.755", "O -2.571 1.446 -2.503", "O 1.017 3.477 -2.987", "O -1.507 3.709 -2.061", "H 0.176 0.528 -3.273", "H 1.509 -2.957 -2.145", "H -2.047 -3.002 -1.321", "H -0.906 -4.440 0.216", "H -3.114 -2.294 2.073", "H -0.672 -1.461 4.611", "H -0.168 -3.627 3.693", "H 2.859 -1.640 3.847", "H 2.628 -4.056 1.195", "H 3.950 -2.198 0.437", "H 1.285 1.574 3.569", "H 3.080 1.454 1.977", "H 0.167 2.767 0.281", "H -2.962 0.864 0.313", "H -2.227 1.163 2.571", "H -1.905 0.637 -2.136", "H -2.140 2.369 -2.298", "H -3.404 1.401 -2.003", "H 1.688 3.832 -2.384", "H 1.127 2.499 -2.945", "H -0.559 3.674 -2.368", "H -1.459 3.877 -1.106"], "intermediate 1": ["O -2.969 -0.614 0.091", "Si -1.264 -0.682 0.277", "F -1.292 -2.307 -0.391", "Si 0.208 0.094 -1.396", "Si 1.682 -1.645 -1.948", "Si 2.790 -2.391 -0.014", "Si 4.021 -0.591 0.860", "Si 2.567 1.160 1.438", "Si 1.474 1.865 -0.520", "Si 1.097 0.363 3.090", "Si -0.170 -1.417 2.234", "Si 1.311 -3.140 1.654", "F -1.393 0.965 0.966", "O -2.522 3.153 -0.060", "O -4.040 1.383 -1.105", "O -3.343 1.073 -3.573", "H -3.333 -1.439 -0.266", "H -0.501 0.551 -2.632", "H 2.720 -1.187 -2.918", "H 0.958 -2.778 -2.589", "H 3.731 -3.493 -0.376", "H 4.786 -1.035 2.060", "H 5.012 -0.118 -0.149", "H 3.370 2.292 1.992", "H 0.620 3.050 -0.232", "H 2.522 2.308 -1.485", "H 1.925 -0.073 4.252", "H 0.221 1.467 3.573", "H -1.118 -1.906 3.282", "H 2.131 -3.567 2.826", "H 0.576 -4.346 1.177", "H -2.002 2.463 0.416", "H -3.515 2.182 -0.724", "H -2.926 3.700 0.631", "H -3.777 1.288 -2.088", "H -3.655 0.563 -0.616", "H -2.377 0.960 -3.607", "H -3.525 1.848 -4.130"], "saddle 2": ["O 2.805 -0.098 0.762", "Si 1.862 1.036 1.519", "F 2.353 2.527 1.133", "Si -0.436 0.775 1.772", "Si -1.550 2.791 1.304", "Si -2.148 3.008 -0.950", "Si -3.468 1.142 -1.482", "Si -2.124 -0.780 -1.475", "Si -1.271 -1.132 0.681", "Si -0.260 -0.477 -2.862", "Si 1.085 1.121 -1.787", "Si -0.191 3.041 -2.243", "F 2.471 0.901 3.026", "O 1.152 -2.700 3.479", "O 1.731 -3.779 -0.595", "O 2.741 -2.636 1.466", "H 2.574 -0.111 -0.195", "H -0.599 0.528 3.241", "H -0.684 3.919 1.749", "H -2.768 2.806 2.165", "H -2.967 4.251 -1.089", "H -4.598 1.010 -0.518", "H -4.069 1.317 -2.836", "H -2.959 -1.970 -1.826", "H -2.334 -1.665 1.583", "H -0.190 -2.153 0.638", "H -0.743 -0.237 -4.261", "H 0.420 -1.813 -2.911", "H 2.158 1.318 -2.847", "H -0.608 3.277 -3.664", "H 0.536 4.289 -1.848", "H 2.415 -4.052 -1.229", "H 2.081 -2.685 2.253", "H 0.272 -3.046 3.260", "H 0.992 -1.796 3.798", "H 1.163 -3.160 -1.086", "H 2.328 -3.103 0.649", "H 2.826 -1.662 1.225"], "intermediate 2": ["O -1.835 0.657 1.767", "Si -2.804 1.170 0.566", "F -4.313 0.692 0.909", "Si -2.219 0.588 -1.608", "Si -2.359 -1.751 -1.892", "Si -0.325 -2.901 -2.146", "Si 1.172 -1.596 -3.394", "Si 1.699 0.330 -2.162", "Si -0.213 1.688 -2.175", "Si 2.335 -0.232 0.027", "Si 0.567 -1.291 1.157", "Si 0.565 -3.325 -0.016", "F -2.908 2.777 0.733", "O -0.275 2.119 3.280", "O 1.163 3.316 1.532", "O 1.186 0.319 4.388", "H -1.100 -0.057 1.533", "H -3.311 1.204 -2.418", "H -3.201 -1.952 -3.106", "H -3.122 -2.302 -0.737", "H -0.636 -4.153 -2.900", "H 2.410 -2.385 -3.658", "H 0.591 -1.228 -4.717", "H 2.767 1.096 -2.875", "H -0.416 2.232 -3.548", "H -0.060 2.855 -1.261", "H 2.711 1.067 0.677", "H 3.633 -0.971 -0.090", "H 1.326 -1.707 2.413", "H 1.875 -4.024 -0.206", "H -0.335 -4.337 0.620", "H 2.096 0.616 4.553", "H 0.304 2.614 2.588", "H 0.326 1.421 3.738", "H 0.614 3.611 0.786", "H 1.771 2.660 1.147", "H 1.272 -0.419 3.753", "H -0.955 1.600 2.746"], "saddle 3": ["O -1.742 0.585 1.771", "Si -2.773 1.068 0.634", "F -4.250 0.480 0.967", "Si -2.243 0.609 -1.585", "Si -2.402 -1.701 -2.035", "Si -0.374 -2.880 -2.141", "Si 1.191 -1.609 -3.341", "Si 1.685 0.338 -2.128", "Si -0.234 1.688 -2.175", "Si 2.351 -0.219 0.053", "Si 0.612 -1.305 1.202", "Si 0.436 -3.325 0.016", "F -2.997 2.666 0.818", "O -0.271 2.081 3.246", "O 1.078 3.420 1.509", "O 1.324 0.403 4.397", "H -0.893 -0.194 1.501", "H -3.342 1.277 -2.344", "H -3.091 -1.811 -3.352", "H -3.305 -2.308 -1.016", "H -0.658 -4.144 -2.886", "H 2.433 -2.410 -3.539", "H 0.663 -1.262 -4.691", "H 2.755 1.101 -2.840", "H -0.421 2.190 -3.566", "H -0.077 2.883 -1.298", "H 2.729 1.064 0.726", "H 3.631 -0.981 -0.079", "H 1.325 -1.738 2.473", "H 1.706 -4.099 -0.137", "H -0.536 -4.258 0.662", "H 2.229 0.746 4.480", "H 0.271 2.624 2.566", "H 0.375 1.436 3.709", "H 0.529 3.598 0.727", "H 1.800 2.858 1.179", "H 1.404 -0.380 3.820", "H -0.918 1.510 2.697"], "the products' complex": ["O 1.834 -0.558 1.050", "Si 1.404 0.387 2.281", "F 2.040 1.862 2.081", "Si -0.899 0.402 2.631", "Si -1.938 2.405 1.948", "Si -2.789 2.477 -0.247", "Si -3.679 0.409 -0.910", "Si -2.016 -1.239 -0.722", "Si -1.717 -1.533 1.586", "Si -0.143 -0.657 -2.020", "Si 0.604 1.559 -1.796", "Si -1.181 3.076 -1.846", "F 2.148 -0.121 3.629", "O 3.746 -2.924 -1.317", "O 1.783 -3.315 0.567", "O 3.918 -0.358 -0.454", "H 1.312 1.757 -0.508", "H -1.072 0.290 4.107", "H -1.000 3.538 2.174", "H -3.092 2.585 2.873", "H -3.869 3.508 -0.244", "H -4.840 0.036 -0.056", "H -4.158 0.522 -2.316", "H -2.543 -2.526 -1.265", "H -3.056 -1.844 2.160", "H -0.811 -2.670 1.896", "H -0.593 -0.805 -3.435", "H 0.970 -1.617 -1.808", "H 1.571 1.850 -2.893", "H -1.829 3.056 -3.187", "H -0.683 4.458 -1.596", "H 0.930 -3.564 0.180", "H 3.940 -1.268 -0.852", "H 3.045 -3.176 -0.665", "H 4.513 -3.473 -1.093", "H 1.681 -2.369 0.807", "H 3.815 0.252 -1.201", "H 2.653 -0.414 0.462"]}, "run_times": ["search by a learned potential (OrbMol-v2) plus a model of solvation (38 atoms): 1,062 s on 32 vCPUs (AMD EPYC).", "convergence of saddles, with the descents to their ends, by B3LYP-D4 in C-PCM water, in PySCF, 6 runs (38 atoms): 1,724 to 4,396 s each on 32 vCPUs (AMD EPYC, Intel Xeon).", "relaxation of the lowest candidates by B3LYP-D4 in C-PCM water, in PySCF, 4 runs (38 atoms): 1,100 to 1,763 s each on 32 vCPUs (AMD EPYC, Intel Xeon).", "vibrations by B3LYP-D4 in C-PCM water, in PySCF, 16 runs (27 to 38 atoms): 934 to 2,143 s each on 32 vCPUs (AMD EPYC, Intel Xeon).", "search by a learned potential (OrbMol-v2) plus a model of solvation, 3 runs (11 to 29 atoms): 46 to 299 s each on 16 vCPUs (AMD EPYC, Intel Xeon).", "relaxation of the lowest candidates by B3LYP-D4 in C-PCM water, in PySCF, 2 runs (27 to 29 atoms): 264 to 748 s each on 16 vCPUs (AMD EPYC).", "relaxation of the lowest candidates by B3LYP-D4 in C-PCM water, in PySCF, 2 runs (2 to 11 atoms): 12 to 117 s each on 4 vCPUs (AMD EPYC).", "vibrations by B3LYP-D4 in C-PCM water, in PySCF, 2 runs (2 to 11 atoms): 7 to 113 s each on 4 vCPUs (AMD EPYC).", "search by a learned potential (OrbMol-v2) plus a model of solvation (2 atoms): 11 s on 4 vCPUs (AMD EPYC).", "def2-TZVPD single points in PySCF, in four functionals in SMD water, and in ωB97M-V also in C-PCM and a vacuum, 7 runs (38 atoms): 819 to 1,019 s each on 16 vCPUs (AMD EPYC, Intel Xeon).", "def2-TZVPD single points in PySCF, in four functionals in SMD water, and in ωB97M-V also in C-PCM and a vacuum, 2 runs (27 to 29 atoms): 542 to 900 s each on 8 vCPUs (AMD EPYC).", "def2-TZVPD single points in PySCF, in four functionals in SMD water, and in ωB97M-V also in C-PCM and a vacuum, 2 runs (2 to 11 atoms): 11 to 71 s each on 4 vCPUs (AMD EPYC)."]}